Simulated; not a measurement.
{"material": "amorphous Ge₂Sc₂O₇ on 4H-SiC", "family": "amorphous insulators on GaN and silicon carbide", "design": {"channel": "4H-SiC", "host": "Ge", "guest": "Sc", "share": 0.5, "nitrogen": 0}, "what": "one periodic stack of amorphous Ge₂Sc₂O₇ and 4H-SiC(0001), with two interfaces", "formula": "Sc18C120Ge18H24O75Si120", "method": "Quenched from the melt with the learned potential PET-MAD, and partly relaxed in r²SCAN with the channel's inner planes held. The barriers use this stack's line-up, HSE06 edges for the channel, and dielectric-dependent PBE0 edges for the vibrating glass. The channel is two mirrored halves, whose backs are capped with hydrogen and face each other across a gap.", "check_against_measurements": {"summary": "Barriers for holes were compared with 18 photoemission values from three groups, mostly of simple oxides on GaN. A change of insulator within one group's values was 0.63 eV off, against 1.03 eV for predicting no change, but among the metal oxides alone it was hardly better than predicting no change. Barriers for electrons failed the same check (1.6 eV off, no better than no change), and oxynitrides, the interface's own dipole and the other properties are unchecked.", "properties": {"barrier for holes": {"bar": "missed, with an error in a change of 0.63 eV, where 0.5 was allowed and predicting no change gives 1.03", "least_change_taken_as_resolved": "0.65 eV"}}, "failed": {"barrier for electrons": "an error in a change of 1.63 eV, against a bar of 0.50 and 1.60 for predicting no change"}}, "known_limit": "Against 12 measured cases on GaN and SiC, ten of this method's conduction edges were within about 0.8 eV, as often high as low. MgO's was about 3 eV too low, and that of an oxide of Al and Ti 1.5 eV too high. So a change in the barrier for electrons between insulators was no better than predicting none.", "caveats": ["By our own rule, a cell is partly crystallised if its cations' strongest Bragg peak is over half a perfect crystal's. Glassy ones have 0.15 to 0.4 of it, and some lie between.", "The hybrid's gaps of these glasses can miss those of real films by about 2 eV either way. Silica's is 9.9 eV against a measured 8.9 (Afanas'ev and Stesmans, 2000), and MgO's barriers on GaN are 2.3 eV for holes and 0.1 for electrons, against a measured 1.2 and 2.8 (Supardan and colleagues, 2019)."], "quench_ps": 14.1, "partly_crystallised": false, "strongest_bragg_peak_of_the_cations": 0.232, "barriers_ev": {"electrons": 0.409, "holes": 2.447}, "r2scan_gap_at_one_k_point_ev": 2.415, "largest_force_left_ev_angstrom": 0.118, "structure_from_learned_potential": {"lattice_angstrom": [[9.228, 5.328, 0.0], [-9.228, 5.328, 0.0], [0.0, 0.0, 45.082]], "sites_fractional": [["Si", 0.0014, 0.5038, 0.6075], ["Si", 0.1647, 0.8336, 0.6065], ["Si", 0.9988, 0.0035, 0.607], ["Si", 0.1664, 0.3342, 0.6086], ["Si", 0.3331, 0.6709, 0.6087], ["Si", 0.333, 0.1659, 0.6082], ["Si", 0.5011, 0.5029, 0.609], ["Si", 0.6662, 0.8358, 0.6072], ["Si", 0.4967, 0.0024, 0.608], ["Si", 0.6681, 0.3362, 0.6089], ["Si", 0.8307, 0.6686, 0.6078], ["Si", 0.8322, 0.1645, 0.6073], ["C", 0.167, 0.6684, 0.5933], ["C", 0.3319, 0.001, 0.5935], ["C", 0.1677, 0.1685, 0.5943], ["C", 0.3328, 0.5022, 0.5952], ["C", 0.4998, 0.8364, 0.5942], ["C", 0.4998, 0.3341, 0.595], ["C", 0.6654, 0.6689, 0.5937], ["C", 0.8325, 0.0003, 0.5931], ["C", 0.666, 0.1679, 0.5947], ["C", 0.8334, 0.5024, 0.5944], ["C", 0.9985, 0.8356, 0.5938], ["C", 0.999, 0.3341, 0.5944], ["Si", 0.1668, 0.6667, 0.5518], ["Si", 0.3332, 0.0003, 0.5518], ["Si", 0.1671, 0.1671, 0.5521], ["Si", 0.3332, 0.5004, 0.5527], ["Si", 0.4998, 0.8337, 0.5522], ["Si", 0.5, 0.3335, 0.5526], ["Si", 0.6663, 0.667, 0.5521], ["Si", 0.833, 0.9998, 0.5516], ["Si", 0.6665, 0.1669, 0.5524], ["Si", 0.8331, 0.5003, 0.5523], ["Si", 0.9995, 0.8336, 0.5519], ["Si", 0.9999, 0.3335, 0.5522], ["C", 0.1667, 0.5, 0.5382], ["C", 0.3333, 0.8333, 0.5382], ["C", 0.1667, 1.0, 0.5382], ["C", 0.3333, 0.3333, 0.5382], ["C", 0.5, 0.6667, 0.5382], ["C", 0.5, 0.1667, 0.5382], ["C", 0.6667, 0.5, 0.5382], ["C", 0.8333, 0.8333, 0.5382], ["C", 0.6667, 1.0, 0.5382], ["C", 0.8333, 0.3333, 0.5382], ["C", 0.0, 0.6667, 0.5382], ["C", 0.0, 0.1667, 0.5382], ["Si", 0.1667, 0.5, 0.4962], ["Si", 0.3333, 0.8333, 0.4962], ["Si", 0.1667, 1.0, 0.4962], ["Si", 0.3333, 0.3333, 0.4962], ["Si", 0.5, 0.6667, 0.4962], ["Si", 0.5, 0.1667, 0.4962], ["Si", 0.6667, 0.5, 0.4962], ["Si", 0.8333, 0.8333, 0.4962], ["Si", 0.6667, 1.0, 0.4962], ["Si", 0.8333, 0.3333, 0.4962], ["Si", 0.0, 0.6667, 0.4962], ["Si", 0.0, 0.1667, 0.4962], ["C", 0.1667, 0.6667, 0.4822], ["C", 0.3333, 0.0, 0.4822], ["C", 0.1667, 0.1667, 0.4822], ["C", 0.3333, 0.5, 0.4822], ["C", 0.5, 0.8333, 0.4822], ["C", 0.5, 0.3333, 0.4822], ["C", 0.6667, 0.6667, 0.4822], ["C", 0.8333, 0.0, 0.4822], ["C", 0.6667, 0.1667, 0.4822], ["C", 0.8333, 0.5, 0.4822], ["C", 0.0, 0.8333, 0.4822], ["C", 0.0, 0.3333, 0.4822], ["Si", 0.1667, 0.6667, 0.4403], ["Si", 0.3333, 0.0, 0.4403], ["Si", 0.1667, 0.1667, 0.4403], ["Si", 0.3333, 0.5, 0.4403], ["Si", 0.5, 0.8333, 0.4403], ["Si", 0.5, 0.3333, 0.4403], ["Si", 0.6667, 0.6667, 0.4403], ["Si", 0.8333, 0.0, 0.4403], ["Si", 0.6667, 0.1667, 0.4403], ["Si", 0.8333, 0.5, 0.4403], ["Si", 0.0, 0.8333, 0.4403], ["Si", 0.0, 0.3333, 0.4403], ["C", 1.0, 0.5, 0.4265], ["C", 0.1667, 0.8333, 0.4265], ["C", 0.0, 0.0, 0.4265], ["C", 0.1667, 0.3333, 0.4265], ["C", 0.3333, 0.6667, 0.4265], ["C", 0.3333, 0.1667, 0.4265], ["C", 0.5, 0.5, 0.4265], ["C", 0.6667, 0.8333, 0.4265], ["C", 0.5, 1.0, 0.4265], ["C", 0.6667, 0.3333, 0.4265], ["C", 0.8333, 0.6667, 0.4265], ["C", 0.8333, 0.1667, 0.4265], ["Si", 1.0, 0.5, 0.3845], ["Si", 0.1667, 0.8333, 0.3845], ["Si", 0.0, 0.0, 0.3845], ["Si", 0.1667, 0.3333, 0.3845], ["Si", 0.3333, 0.6667, 0.3845], ["Si", 0.3333, 0.1667, 0.3845], ["Si", 0.5, 0.5, 0.3845], ["Si", 0.6667, 0.8333, 0.3845], ["Si", 0.5, 1.0, 0.3845], ["Si", 0.6667, 0.3333, 0.3845], ["Si", 0.8333, 0.6667, 0.3845], ["Si", 0.8333, 0.1667, 0.3845], ["C", 0.1667, 0.6667, 0.3705], ["C", 0.3333, 0.0, 0.3705], ["C", 0.1667, 0.1667, 0.3705], ["C", 0.3333, 0.5, 0.3705], ["C", 0.5, 0.8333, 0.3705], ["C", 0.5, 0.3333, 0.3705], ["C", 0.6667, 0.6667, 0.3705], ["C", 0.8333, 0.0, 0.3705], ["C", 0.6667, 0.1667, 0.3705], ["C", 0.8333, 0.5, 0.3705], ["C", 0.0, 0.8333, 0.3705], ["C", 0.0, 0.3333, 0.3705], ["H", 0.1667, 0.6667, 0.3467], ["H", 0.3333, 0.0, 0.3467], ["H", 0.1667, 0.1667, 0.3467], ["H", 0.3333, 0.5, 0.3467], ["H", 0.5, 0.8333, 0.3467], ["H", 0.5, 0.3333, 0.3467], ["H", 0.6667, 0.6667, 0.3467], ["H", 0.8333, 0.0, 0.3467], ["H", 0.6667, 0.1667, 0.3467], ["H", 0.8333, 0.5, 0.3467], ["H", 0.0, 0.8333, 0.3467], ["H", 0.0, 0.3333, 0.3467], ["Si", 0.0014, 0.4972, 0.0005], ["Si", 0.1576, 0.8305, 0.9972], ["Si", 0.9928, 0.9902, 0.9997], ["Si", 0.1667, 0.3322, 0.0006], ["Si", 0.3343, 0.6697, 1.0], ["Si", 0.3346, 0.1678, 0.9991], ["Si", 0.499, 0.5003, 0.9996], ["Si", 0.6629, 0.8338, 0.9974], ["Si", 0.4992, 0.0001, 0.9987], ["Si", 0.6605, 0.3313, 0.0017], ["Si", 0.8307, 0.6609, 0.0015], ["Si", 0.8379, 0.1667, 0.0007], ["C", 0.1649, 0.6679, 0.013], ["C", 0.329, 0.9974, 0.0118], ["C", 0.1633, 0.1617, 0.0126], ["C", 0.3334, 0.5002, 0.0138], ["C", 0.5001, 0.8346, 0.0137], ["C", 0.4963, 0.3335, 0.0148], ["C", 0.6647, 0.6671, 0.0127], ["C", 0.8302, 0.996, 0.0138], ["C", 0.6673, 0.1667, 0.0136], ["C", 0.8322, 0.4954, 0.0144], ["C", 0.996, 0.8288, 0.0145], ["C", 0.0018, 0.3332, 0.0148], ["Si", 0.1665, 0.6676, 0.0553], ["Si", 0.3322, 0.999, 0.0548], ["Si", 0.166, 0.1655, 0.0553], ["Si", 0.3336, 0.5001, 0.0557], ["Si", 0.5005, 0.8339, 0.0554], ["Si", 0.4989, 0.3333, 0.0562], ["Si", 0.666, 0.6673, 0.0553], ["Si", 0.8323, 0.9987, 0.0556], ["Si", 0.6667, 0.1664, 0.0556], ["Si", 0.8334, 0.4991, 0.0562], ["Si", 0.9998, 0.8329, 0.056], ["Si", 0.0004, 0.3335, 0.0562], ["C", 0.1667, 0.5, 0.0697], ["C", 0.3333, 0.8333, 0.0697], ["C", 0.1667, 1.0, 0.0697], ["C", 0.3333, 0.3333, 0.0697], ["C", 0.5, 0.6667, 0.0697], ["C", 0.5, 0.1667, 0.0697], ["C", 0.6667, 0.5, 0.0697], ["C", 0.8333, 0.8333, 0.0697], ["C", 0.6667, 1.0, 0.0697], ["C", 0.8333, 0.3333, 0.0697], ["C", 0.0, 0.6667, 0.0697], ["C", 0.0, 0.1667, 0.0697], ["Si", 0.1667, 0.5, 0.1117], ["Si", 0.3333, 0.8333, 0.1117], ["Si", 0.1667, 1.0, 0.1117], ["Si", 0.3333, 0.3333, 0.1117], ["Si", 0.5, 0.6667, 0.1117], ["Si", 0.5, 0.1667, 0.1117], ["Si", 0.6667, 0.5, 0.1117], ["Si", 0.8333, 0.8333, 0.1117], ["Si", 0.6667, 1.0, 0.1117], ["Si", 0.8333, 0.3333, 0.1117], ["Si", 0.0, 0.6667, 0.1117], ["Si", 0.0, 0.1667, 0.1117], ["C", 0.1667, 0.6667, 0.1257], ["C", 0.3333, 0.0, 0.1257], ["C", 0.1667, 0.1667, 0.1257], ["C", 0.3333, 0.5, 0.1257], ["C", 0.5, 0.8333, 0.1257], ["C", 0.5, 0.3333, 0.1257], ["C", 0.6667, 0.6667, 0.1257], ["C", 0.8333, 0.0, 0.1257], ["C", 0.6667, 0.1667, 0.1257], ["C", 0.8333, 0.5, 0.1257], ["C", 0.0, 0.8333, 0.1257], ["C", 0.0, 0.3333, 0.1257], ["Si", 0.1667, 0.6667, 0.1676], ["Si", 0.3333, 0.0, 0.1676], ["Si", 0.1667, 0.1667, 0.1676], ["Si", 0.3333, 0.5, 0.1676], ["Si", 0.5, 0.8333, 0.1676], ["Si", 0.5, 0.3333, 0.1676], ["Si", 0.6667, 0.6667, 0.1676], ["Si", 0.8333, 0.0, 0.1676], ["Si", 0.6667, 0.1667, 0.1676], ["Si", 0.8333, 0.5, 0.1676], ["Si", 0.0, 0.8333, 0.1676], ["Si", 0.0, 0.3333, 0.1676], ["C", 1.0, 0.5, 0.1814], ["C", 0.1667, 0.8333, 0.1814], ["C", 0.0, 0.0, 0.1814], ["C", 0.1667, 0.3333, 0.1814], ["C", 0.3333, 0.6667, 0.1814], ["C", 0.3333, 0.1667, 0.1814], ["C", 0.5, 0.5, 0.1814], ["C", 0.6667, 0.8333, 0.1814], ["C", 0.5, 1.0, 0.1814], ["C", 0.6667, 0.3333, 0.1814], ["C", 0.8333, 0.6667, 0.1814], ["C", 0.8333, 0.1667, 0.1814], ["Si", 1.0, 0.5, 0.2234], ["Si", 0.1667, 0.8333, 0.2234], ["Si", 0.0, 0.0, 0.2234], ["Si", 0.1667, 0.3333, 0.2234], ["Si", 0.3333, 0.6667, 0.2234], ["Si", 0.3333, 0.1667, 0.2234], ["Si", 0.5, 0.5, 0.2234], ["Si", 0.6667, 0.8333, 0.2234], ["Si", 0.5, 1.0, 0.2234], ["Si", 0.6667, 0.3333, 0.2234], ["Si", 0.8333, 0.6667, 0.2234], ["Si", 0.8333, 0.1667, 0.2234], ["C", 0.1667, 0.6667, 0.2374], ["C", 0.3333, 0.0, 0.2374], ["C", 0.1667, 0.1667, 0.2374], ["C", 0.3333, 0.5, 0.2374], ["C", 0.5, 0.8333, 0.2374], ["C", 0.5, 0.3333, 0.2374], ["C", 0.6667, 0.6667, 0.2374], ["C", 0.8333, 0.0, 0.2374], ["C", 0.6667, 0.1667, 0.2374], ["C", 0.8333, 0.5, 0.2374], ["C", 0.0, 0.8333, 0.2374], ["C", 0.0, 0.3333, 0.2374], ["H", 0.1667, 0.6667, 0.2611], ["H", 0.3333, 0.0, 0.2611], ["H", 0.1667, 0.1667, 0.2611], ["H", 0.3333, 0.5, 0.2611], ["H", 0.5, 0.8333, 0.2611], ["H", 0.5, 0.3333, 0.2611], ["H", 0.6667, 0.6667, 0.2611], ["H", 0.8333, 0.0, 0.2611], ["H", 0.6667, 0.1667, 0.2611], ["H", 0.8333, 0.5, 0.2611], ["H", 0.0, 0.8333, 0.2611], ["H", 0.0, 0.3333, 0.2611], ["Sc", 0.0364, 0.1059, 0.8365], ["Ge", 0.2624, 0.131, 0.8889], ["O", 0.1964, 0.0123, 0.6908], ["O", 0.3733, 0.5713, 0.9099], ["O", 0.6553, 0.8398, 0.9607], ["O", 0.8258, 0.8447, 0.6875], ["O", 0.7609, 0.395, 0.8675], ["O", 0.1576, 0.3222, 0.6449], ["O", 0.9791, 0.9666, 0.963], ["O", 0.2509, 0.6633, 0.7993], ["O", 0.8137, 0.7731, 0.9165], ["Ge", 0.3654, 0.0378, 0.6724], ["O", 0.3398, 0.871, 0.6904], ["Sc", 0.1457, 0.8967, 0.7349], ["O", 0.3532, 0.1897, 0.9627], ["O", 0.5069, 0.1801, 0.6933], ["Ge", 0.2724, 0.4118, 0.8872], ["O", 0.9274, 0.7735, 0.7508], ["O", 0.6832, 0.6884, 0.8122], ["O", 0.8813, 0.0808, 0.7551], ["O", 0.5035, 0.4999, 0.962], ["O", 0.0086, 0.4959, 0.8346], ["Sc", 0.1936, 0.5093, 0.9402], ["O", 0.7293, 0.2403, 0.9196], ["O", 0.8217, 0.5193, 0.7761], ["O", 0.1417, 0.065, 0.7503], ["O", 0.5037, 0.7947, 0.8408], ["Ge", 0.1011, 0.8196, 0.8462], ["O", 0.0227, 0.7146, 0.6968], ["O", 0.2989, 0.5427, 0.7483], ["Ge", 0.1961, 0.593, 0.8376], ["O", 0.5146, 0.0113, 0.9632], ["O", 0.7561, 0.2639, 0.8123], ["O", 0.3515, 0.3081, 0.9122], ["O", 0.5973, 0.9045, 0.8998], ["O", 0.3131, 0.3551, 0.7028], ["O", 0.4831, 0.6619, 0.6965], ["O", 0.1615, 0.5063, 0.6938], ["Sc", 0.6812, 0.0399, 0.9399], ["Sc", 0.1652, 0.6798, 0.6731], ["Ge", 0.1565, 0.5552, 0.7643], ["O", 0.8281, 0.6774, 0.644], ["O", 0.4311, 0.1238, 0.8859], ["Sc", 0.994, 0.3406, 0.6693], ["O", 0.1573, 0.8306, 0.6429], ["Ge", 0.483, 0.3454, 0.9426], ["O", 0.9767, 0.1565, 0.691], ["O", 0.6692, 0.8491, 0.6443], ["O", 0.8003, 0.9387, 0.8525], ["O", 0.6236, 0.6536, 0.8753], ["Ge", 0.2905, 0.8656, 0.794], ["Sc", 0.8718, 0.73, 0.7952], ["O", 0.3258, 0.1524, 0.6451], ["Sc", 0.5921, 0.7258, 0.9186], ["Ge", 0.7708, 0.0486, 0.878], ["O", 0.1105, 0.3492, 0.9081], ["Ge", 0.3186, 0.5155, 0.7103], ["O", 0.1082, 0.8046, 0.8069], ["O", 0.1656, 0.334, 0.9642], ["O", 0.0149, 0.5103, 0.6439], ["O", 0.2183, 0.7498, 0.859], ["Sc", 0.6531, 0.6345, 0.6753], ["O", 0.7191, 0.2439, 0.7501], ["O", 0.6515, 0.1176, 0.8658], ["Ge", 0.8206, 0.3542, 0.7786], ["O", 0.8616, 0.0737, 0.9112], ["Sc", 0.995, 0.8382, 0.6688], ["O", 0.3182, 0.9192, 0.7585], ["Sc", 0.1876, 0.1971, 0.6778], ["O", 0.2277, 0.2485, 0.8652], ["O", 0.9155, 0.7143, 0.8492], ["O", 0.626, 0.4103, 0.9127], ["O", 0.1268, 0.824, 0.961], ["O", 0.7011, 0.4971, 0.6994], ["Ge", 0.9621, 0.7952, 0.9409], ["O", 0.1221, 0.0341, 0.914], ["O", 0.4832, 0.0038, 0.6446], ["O", 0.273, 0.5012, 0.8526], ["O", 0.6773, 0.3408, 0.6448], ["O", 0.0036, 0.3902, 0.7728], ["Sc", 0.4534, 0.9252, 0.8597], ["O", 0.6459, 0.346, 0.9655], ["Ge", 0.8293, 0.0011, 0.6701], ["Sc", 0.0407, 0.1541, 0.9345], ["O", 0.3357, 0.6916, 0.6447], ["O", 0.686, 0.9972, 0.6929], ["O", 0.334, 0.6674, 0.9643], ["O", 0.8578, 0.1639, 0.9649], ["O", 0.9571, 0.9467, 0.8032], ["Sc", 0.7928, 0.6191, 0.8849], ["O", 0.1029, 0.2197, 0.8015], ["O", 0.8278, 0.3231, 0.6949], ["O", 0.3991, 0.9728, 0.8218], ["O", 0.004, 0.4874, 0.9635], ["O", 0.948, 0.6393, 0.9156], ["Sc", 0.799, 0.1465, 0.726], ["O", 0.0967, 0.6531, 0.7449], ["O", 0.9197, 0.2131, 0.8573], ["O", 0.8388, 0.1532, 0.6438], ["O", 0.9922, 0.0088, 0.644], ["Ge", 0.0239, 0.0826, 0.774], ["Sc", 0.8855, 0.5945, 0.7324], ["Ge", 0.8563, 0.3289, 0.8445], ["O", 0.8357, 0.646, 0.9652], ["Ge", 0.6249, 0.2512, 0.8908], ["O", 0.5161, 0.5142, 0.6446], ["Sc", 0.8286, 0.4537, 0.9397], ["Ge", 0.6728, 0.3317, 0.6838], ["O", 0.165, 0.9984, 0.8565], ["Sc", 0.5008, 0.8416, 0.6743], ["Ge", 0.6458, 0.7588, 0.8428]]}, "structure_after_r2scan": {"lattice_angstrom": [[9.228, 5.328, 0.0], [-9.228, 5.328, 0.0], [0.0, 0.0, 45.082]], "sites_fractional": [["Si", 0.0016, 0.5028, 0.6075], ["Si", 0.1651, 0.833, 0.6065], ["Si", 0.9993, 0.0026, 0.6069], ["Si", 0.1673, 0.3336, 0.6085], ["Si", 0.334, 0.6704, 0.6087], ["Si", 0.3336, 0.1655, 0.608], ["Si", 0.5015, 0.5022, 0.6091], ["Si", 0.6666, 0.8353, 0.6071], ["Si", 0.4971, 0.0019, 0.6079], ["Si", 0.6684, 0.3353, 0.6089], ["Si", 0.8311, 0.6676, 0.6078], ["Si", 0.8324, 0.1637, 0.6073], ["C", 0.1674, 0.6678, 0.5935], ["C", 0.3321, 0.0003, 0.5935], ["C", 0.168, 0.1678, 0.5942], ["C", 0.3335, 0.5018, 0.5952], ["C", 0.5004, 0.8361, 0.5943], ["C", 0.5003, 0.3337, 0.595], ["C", 0.6659, 0.6683, 0.5938], ["C", 0.8329, 0.9997, 0.5931], ["C", 0.6665, 0.1674, 0.5947], ["C", 0.8337, 0.5016, 0.5944], ["C", 0.9989, 0.8348, 0.5939], ["C", 0.9994, 0.3334, 0.5944], ["Si", 0.1669, 0.6666, 0.5519], ["Si", 0.3332, 0.0001, 0.5518], ["Si", 0.1672, 0.1669, 0.5521], ["Si", 0.3333, 0.5004, 0.5527], ["Si", 0.4999, 0.8337, 0.5522], ["Si", 0.5, 0.3334, 0.5526], ["Si", 0.6663, 0.6669, 0.5521], ["Si", 0.8331, 0.9996, 0.5516], ["Si", 0.6665, 0.1668, 0.5524], ["Si", 0.8332, 0.5002, 0.5523], ["Si", 0.9995, 0.8335, 0.552], ["Si", 0.9999, 0.3334, 0.5523], ["C", 0.1667, 0.5, 0.5382], ["C", 0.3333, 0.8333, 0.5382], ["C", 0.1667, 1.0, 0.5382], ["C", 0.3333, 0.3333, 0.5382], ["C", 0.5, 0.6667, 0.5382], ["C", 0.5, 0.1667, 0.5382], ["C", 0.6667, 0.5, 0.5382], ["C", 0.8333, 0.8333, 0.5382], ["C", 0.6667, 1.0, 0.5382], ["C", 0.8333, 0.3333, 0.5382], ["C", 0.0, 0.6667, 0.5382], ["C", 0.0, 0.1667, 0.5382], ["Si", 0.1667, 0.5, 0.4962], ["Si", 0.3333, 0.8333, 0.4962], ["Si", 0.1667, 1.0, 0.4962], ["Si", 0.3333, 0.3333, 0.4962], ["Si", 0.5, 0.6667, 0.4962], ["Si", 0.5, 0.1667, 0.4962], ["Si", 0.6667, 0.5, 0.4962], ["Si", 0.8333, 0.8333, 0.4962], ["Si", 0.6667, 1.0, 0.4962], ["Si", 0.8333, 0.3333, 0.4962], ["Si", 0.0, 0.6667, 0.4962], ["Si", 0.0, 0.1667, 0.4962], ["C", 0.1667, 0.6667, 0.4822], ["C", 0.3333, 0.0, 0.4822], ["C", 0.1667, 0.1667, 0.4822], ["C", 0.3333, 0.5, 0.4822], ["C", 0.5, 0.8333, 0.4822], ["C", 0.5, 0.3333, 0.4822], ["C", 0.6667, 0.6667, 0.4822], ["C", 0.8333, 0.0, 0.4822], ["C", 0.6667, 0.1667, 0.4822], ["C", 0.8333, 0.5, 0.4822], ["C", 0.0, 0.8333, 0.4822], ["C", 0.0, 0.3333, 0.4822], ["Si", 0.1667, 0.6667, 0.4403], ["Si", 0.3333, 0.0, 0.4403], ["Si", 0.1667, 0.1667, 0.4403], ["Si", 0.3333, 0.5, 0.4403], ["Si", 0.5, 0.8333, 0.4403], ["Si", 0.5, 0.3333, 0.4403], ["Si", 0.6667, 0.6667, 0.4403], ["Si", 0.8333, 0.0, 0.4403], ["Si", 0.6667, 0.1667, 0.4403], ["Si", 0.8333, 0.5, 0.4403], ["Si", 0.0, 0.8333, 0.4403], ["Si", 0.0, 0.3333, 0.4403], ["C", 1.0, 0.5, 0.4265], ["C", 0.1667, 0.8333, 0.4265], ["C", 0.0, 0.0, 0.4265], ["C", 0.1667, 0.3333, 0.4265], ["C", 0.3333, 0.6667, 0.4265], ["C", 0.3333, 0.1667, 0.4265], ["C", 0.5, 0.5, 0.4265], ["C", 0.6667, 0.8333, 0.4265], ["C", 0.5, 1.0, 0.4265], ["C", 0.6667, 0.3333, 0.4265], ["C", 0.8333, 0.6667, 0.4265], ["C", 0.8333, 0.1667, 0.4265], ["Si", 1.0, 0.5, 0.3845], ["Si", 0.1667, 0.8333, 0.3845], ["Si", 0.0, 0.0, 0.3845], ["Si", 0.1667, 0.3333, 0.3845], ["Si", 0.3333, 0.6667, 0.3845], ["Si", 0.3333, 0.1667, 0.3845], ["Si", 0.5, 0.5, 0.3845], ["Si", 0.6667, 0.8333, 0.3845], ["Si", 0.5, 1.0, 0.3845], ["Si", 0.6667, 0.3333, 0.3845], ["Si", 0.8333, 0.6667, 0.3845], ["Si", 0.8333, 0.1667, 0.3845], ["C", 0.1667, 0.6667, 0.3705], ["C", 0.3333, 0.0, 0.3705], ["C", 0.1667, 0.1667, 0.3705], ["C", 0.3333, 0.5, 0.3705], ["C", 0.5, 0.8333, 0.3705], ["C", 0.5, 0.3333, 0.3705], ["C", 0.6667, 0.6667, 0.3705], ["C", 0.8333, 0.0, 0.3705], ["C", 0.6667, 0.1667, 0.3705], ["C", 0.8333, 0.5, 0.3705], ["C", 0.0, 0.8333, 0.3705], ["C", 0.0, 0.3333, 0.3705], ["H", 0.1667, 0.6667, 0.3467], ["H", 0.3333, 0.0, 0.3467], ["H", 0.1667, 0.1667, 0.3467], ["H", 0.3333, 0.5, 0.3467], ["H", 0.5, 0.8333, 0.3467], ["H", 0.5, 0.3333, 0.3467], ["H", 0.6667, 0.6667, 0.3467], ["H", 0.8333, 0.0, 0.3467], ["H", 0.6667, 0.1667, 0.3467], ["H", 0.8333, 0.5, 0.3467], ["H", 0.0, 0.8333, 0.3467], ["H", 0.0, 0.3333, 0.3467], ["Si", 0.0032, 0.4971, 0.0008], ["Si", 0.1598, 0.8307, 0.9976], ["Si", 0.9944, 0.9906, 0.9999], ["Si", 0.1677, 0.3318, 0.0009], ["Si", 0.3352, 0.6693, 0.0001], ["Si", 0.3362, 0.1679, 0.9992], ["Si", 0.5003, 0.5004, 0.9998], ["Si", 0.6643, 0.8334, 0.9977], ["Si", 0.501, 0.0, 0.9987], ["Si", 0.6617, 0.331, 0.002], ["Si", 0.8319, 0.6608, 0.0017], ["Si", 0.8388, 0.1667, 0.001], ["C", 0.1664, 0.668, 0.0132], ["C", 0.331, 0.9978, 0.0118], ["C", 0.1649, 0.1618, 0.0126], ["C", 0.3345, 0.5001, 0.0138], ["C", 0.501, 0.8342, 0.0137], ["C", 0.4976, 0.3336, 0.0149], ["C", 0.6662, 0.6669, 0.0128], ["C", 0.8316, 0.9961, 0.0138], ["C", 0.6682, 0.1667, 0.0137], ["C", 0.8335, 0.4954, 0.0144], ["C", 0.9973, 0.829, 0.0145], ["C", 0.0029, 0.3329, 0.015], ["Si", 0.1667, 0.6675, 0.0554], ["Si", 0.3325, 0.999, 0.0548], ["Si", 0.1662, 0.1654, 0.0553], ["Si", 0.3337, 0.5, 0.0557], ["Si", 0.5005, 0.8337, 0.0554], ["Si", 0.4991, 0.3333, 0.0562], ["Si", 0.6662, 0.6673, 0.0554], ["Si", 0.8325, 0.9986, 0.0556], ["Si", 0.6669, 0.1664, 0.0557], ["Si", 0.8337, 0.4989, 0.0562], ["Si", 0.9998, 0.8328, 0.056], ["Si", 0.0005, 0.3334, 0.0563], ["C", 0.1667, 0.5, 0.0697], ["C", 0.3333, 0.8333, 0.0697], ["C", 0.1667, 1.0, 0.0697], ["C", 0.3333, 0.3333, 0.0697], ["C", 0.5, 0.6667, 0.0697], ["C", 0.5, 0.1667, 0.0697], ["C", 0.6667, 0.5, 0.0697], ["C", 0.8333, 0.8333, 0.0697], ["C", 0.6667, 1.0, 0.0697], ["C", 0.8333, 0.3333, 0.0697], ["C", 0.0, 0.6667, 0.0697], ["C", 0.0, 0.1667, 0.0697], ["Si", 0.1667, 0.5, 0.1117], ["Si", 0.3333, 0.8333, 0.1117], ["Si", 0.1667, 1.0, 0.1117], ["Si", 0.3333, 0.3333, 0.1117], ["Si", 0.5, 0.6667, 0.1117], ["Si", 0.5, 0.1667, 0.1117], ["Si", 0.6667, 0.5, 0.1117], ["Si", 0.8333, 0.8333, 0.1117], ["Si", 0.6667, 1.0, 0.1117], ["Si", 0.8333, 0.3333, 0.1117], ["Si", 0.0, 0.6667, 0.1117], ["Si", 0.0, 0.1667, 0.1117], ["C", 0.1667, 0.6667, 0.1257], ["C", 0.3333, 0.0, 0.1257], ["C", 0.1667, 0.1667, 0.1257], ["C", 0.3333, 0.5, 0.1257], ["C", 0.5, 0.8333, 0.1257], ["C", 0.5, 0.3333, 0.1257], ["C", 0.6667, 0.6667, 0.1257], ["C", 0.8333, 0.0, 0.1257], ["C", 0.6667, 0.1667, 0.1257], ["C", 0.8333, 0.5, 0.1257], ["C", 0.0, 0.8333, 0.1257], ["C", 0.0, 0.3333, 0.1257], ["Si", 0.1667, 0.6667, 0.1676], ["Si", 0.3333, 0.0, 0.1676], ["Si", 0.1667, 0.1667, 0.1676], ["Si", 0.3333, 0.5, 0.1676], ["Si", 0.5, 0.8333, 0.1676], ["Si", 0.5, 0.3333, 0.1676], ["Si", 0.6667, 0.6667, 0.1676], ["Si", 0.8333, 0.0, 0.1676], ["Si", 0.6667, 0.1667, 0.1676], ["Si", 0.8333, 0.5, 0.1676], ["Si", 0.0, 0.8333, 0.1676], ["Si", 0.0, 0.3333, 0.1676], ["C", 1.0, 0.5, 0.1814], ["C", 0.1667, 0.8333, 0.1814], ["C", 0.0, 0.0, 0.1814], ["C", 0.1667, 0.3333, 0.1814], ["C", 0.3333, 0.6667, 0.1814], ["C", 0.3333, 0.1667, 0.1814], ["C", 0.5, 0.5, 0.1814], ["C", 0.6667, 0.8333, 0.1814], ["C", 0.5, 1.0, 0.1814], ["C", 0.6667, 0.3333, 0.1814], ["C", 0.8333, 0.6667, 0.1814], ["C", 0.8333, 0.1667, 0.1814], ["Si", 1.0, 0.5, 0.2234], ["Si", 0.1667, 0.8333, 0.2234], ["Si", 0.0, 0.0, 0.2234], ["Si", 0.1667, 0.3333, 0.2234], ["Si", 0.3333, 0.6667, 0.2234], ["Si", 0.3333, 0.1667, 0.2234], ["Si", 0.5, 0.5, 0.2234], ["Si", 0.6667, 0.8333, 0.2234], ["Si", 0.5, 1.0, 0.2234], ["Si", 0.6667, 0.3333, 0.2234], ["Si", 0.8333, 0.6667, 0.2234], ["Si", 0.8333, 0.1667, 0.2234], ["C", 0.1667, 0.6667, 0.2374], ["C", 0.3333, 0.0, 0.2374], ["C", 0.1667, 0.1667, 0.2374], ["C", 0.3333, 0.5, 0.2374], ["C", 0.5, 0.8333, 0.2374], ["C", 0.5, 0.3333, 0.2374], ["C", 0.6667, 0.6667, 0.2374], ["C", 0.8333, 0.0, 0.2374], ["C", 0.6667, 0.1667, 0.2374], ["C", 0.8333, 0.5, 0.2374], ["C", 0.0, 0.8333, 0.2374], ["C", 0.0, 0.3333, 0.2374], ["H", 0.1667, 0.6667, 0.2611], ["H", 0.3333, 0.0, 0.2611], ["H", 0.1667, 0.1667, 0.2611], ["H", 0.3333, 0.5, 0.2611], ["H", 0.5, 0.8333, 0.2611], ["H", 0.5, 0.3333, 0.2611], ["H", 0.6667, 0.6667, 0.2611], ["H", 0.8333, 0.0, 0.2611], ["H", 0.6667, 0.1667, 0.2611], ["H", 0.8333, 0.5, 0.2611], ["H", 0.0, 0.8333, 0.2611], ["H", 0.0, 0.3333, 0.2611], ["Sc", 0.0501, 0.1108, 0.8364], ["Ge", 0.2744, 0.1366, 0.8886], ["O", 0.1983, 0.0106, 0.6906], ["O", 0.3827, 0.5743, 0.9102], ["O", 0.6593, 0.8395, 0.9608], ["O", 0.8276, 0.8438, 0.6875], ["O", 0.7713, 0.3968, 0.8681], ["O", 0.159, 0.3208, 0.6447], ["O", 0.9835, 0.9674, 0.963], ["O", 0.2608, 0.6649, 0.7997], ["O", 0.8222, 0.7746, 0.9166], ["Ge", 0.3666, 0.0364, 0.6719], ["O", 0.3399, 0.8696, 0.6904], ["Sc", 0.1575, 0.8886, 0.734], ["O", 0.3564, 0.1912, 0.9628], ["O", 0.5078, 0.1777, 0.6931], ["Ge", 0.2837, 0.4155, 0.8874], ["O", 0.9367, 0.7729, 0.7507], ["O", 0.6963, 0.6902, 0.8125], ["O", 0.907, 0.0882, 0.7541], ["O", 0.507, 0.5004, 0.9623], ["O", 0.0184, 0.4996, 0.8368], ["Sc", 0.1971, 0.509, 0.9404], ["O", 0.7352, 0.2406, 0.9201], ["O", 0.8338, 0.5208, 0.7765], ["O", 0.1614, 0.0567, 0.7519], ["O", 0.5163, 0.7972, 0.8409], ["Ge", 0.1137, 0.8243, 0.846], ["O", 0.0252, 0.7122, 0.697], ["O", 0.3066, 0.5437, 0.7481], ["Ge", 0.206, 0.5958, 0.8379], ["O", 0.5186, 0.0112, 0.9632], ["O", 0.768, 0.2673, 0.8128], ["O", 0.3638, 0.3124, 0.912], ["O", 0.607, 0.9054, 0.8997], ["O", 0.3128, 0.3523, 0.7028], ["O", 0.4856, 0.6614, 0.6962], ["O", 0.1638, 0.5049, 0.6937], ["Sc", 0.6855, 0.0392, 0.9402], ["Sc", 0.1668, 0.677, 0.6724], ["Ge", 0.1671, 0.5581, 0.7647], ["O", 0.8296, 0.6761, 0.6441], ["O", 0.4417, 0.1267, 0.8856], ["Sc", 0.9958, 0.3384, 0.6689], ["O", 0.1584, 0.8299, 0.6429], ["Ge", 0.49, 0.3467, 0.9432], ["O", 0.9797, 0.1548, 0.6907], ["O", 0.6705, 0.8486, 0.6443], ["O", 0.811, 0.9384, 0.8529], ["O", 0.6348, 0.655, 0.8754], ["Ge", 0.3048, 0.8684, 0.794], ["Sc", 0.8839, 0.7323, 0.795], ["O", 0.3263, 0.1507, 0.645], ["Sc", 0.6009, 0.7261, 0.9192], ["Ge", 0.7813, 0.0482, 0.8783], ["O", 0.1208, 0.3509, 0.9079], ["Ge", 0.3216, 0.5146, 0.7099], ["O", 0.123, 0.8103, 0.8069], ["O", 0.1682, 0.3344, 0.9643], ["O", 0.0153, 0.5081, 0.6439], ["O", 0.2311, 0.7549, 0.8588], ["Sc", 0.6553, 0.6326, 0.6748], ["O", 0.7414, 0.2483, 0.7503], ["O", 0.6646, 0.1211, 0.8661], ["Ge", 0.8361, 0.3579, 0.7794], ["O", 0.8705, 0.0758, 0.9117], ["Sc", 0.9962, 0.8365, 0.6689], ["O", 0.33, 0.9079, 0.7578], ["Sc", 0.1903, 0.1955, 0.6769], ["O", 0.2407, 0.2539, 0.8649], ["O", 0.9289, 0.718, 0.8495], ["O", 0.6349, 0.4128, 0.9129], ["O", 0.1307, 0.8242, 0.9612], ["O", 0.7043, 0.4947, 0.6991], ["Ge", 0.9662, 0.7933, 0.9416], ["O", 0.1338, 0.0424, 0.9137], ["O", 0.4835, 0.002, 0.6446], ["O", 0.2853, 0.5065, 0.8528], ["O", 0.6778, 0.3391, 0.6448], ["O", 0.0201, 0.3954, 0.7761], ["Sc", 0.4672, 0.9285, 0.8596], ["O", 0.6484, 0.3455, 0.9656], ["Ge", 0.8309, 0.9994, 0.6695], ["Sc", 0.0493, 0.1549, 0.9348], ["O", 0.3375, 0.6909, 0.6447], ["O", 0.6896, 0.9954, 0.693], ["O", 0.335, 0.6663, 0.9644], ["O", 0.8577, 0.1647, 0.9652], ["O", 0.9677, 0.9483, 0.8032], ["Sc", 0.8028, 0.6201, 0.885], ["O", 0.1241, 0.2203, 0.8013], ["O", 0.8287, 0.3186, 0.6944], ["O", 0.414, 0.9767, 0.8215], ["O", 0.0076, 0.4872, 0.9638], ["O", 0.9544, 0.6391, 0.916], ["Sc", 0.8116, 0.1433, 0.7259], ["O", 0.1009, 0.6487, 0.7446], ["O", 0.9313, 0.2136, 0.8572], ["O", 0.8396, 0.1514, 0.6438], ["O", 0.9928, 0.007, 0.6441], ["Ge", 0.0437, 0.0825, 0.7739], ["Sc", 0.888, 0.5921, 0.7322], ["Ge", 0.8663, 0.3293, 0.8453], ["O", 0.8383, 0.6455, 0.9654], ["Ge", 0.6341, 0.254, 0.8911], ["O", 0.5159, 0.5123, 0.6447], ["Sc", 0.833, 0.4539, 0.9404], ["Ge", 0.6743, 0.3283, 0.6836], ["O", 0.1772, 0.0028, 0.8563], ["Sc", 0.5033, 0.8417, 0.6741], ["Ge", 0.6572, 0.7597, 0.843]]}, "definitions": "The barrier for holes is the channel's valence edge less the insulator's, and that for electrons is the insulator's conduction edge less the channel's. By our own rule, the glass's valence edge passes over one filled level for every 20 anions, which in oxides usually puts it 0.2 to 0.7 eV under the highest, and with nitrogen can put it further. Its conduction edge passes over up to as many empty levels that are spread over fewer than ten atoms.", "run_times": ["r²SCAN and HSE06 on the channel's crystal (8 atoms): 8 s on 16 vCPUs (Intel Xeon).", "melt, quench and vibrations of the glass with PET-MAD, 6 runs (110 atoms): 2,510 to 2,590 s each on 4 vCPUs (AMD EPYC).", "r²SCAN relaxation of the glass in the DFT code, 6 runs (110 atoms): 174 to 908 s each on 16 vCPUs (AMD EPYC, Intel Xeon).", "levels of the glass in the DFT code, once with HSE06 and twice with dielectric-dependent PBE0, 6 runs (110 atoms): 329 to 1,428 s each on 16 vCPUs (AMD EPYC).", "melt and quench of the insulator on the channel with PET-MAD, 10 runs (279 atoms): 670 to 2,472 s each on 16 vCPUs (AMD EPYC, Intel Xeon).", "r²SCAN relaxation of the stack in the DFT code, 10 runs (375 atoms): 186 to 394 s each on 16 vCPUs (AMD EPYC, Intel Xeon)."]}